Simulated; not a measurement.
{"formula": "C4H4N4O2Zn", "space_group": "P2_1/c", "property": "Bader charges", "method": {"name": "r²SCAN+rVV10, with Bader's analysis of the density", "program": "our DFT code", "known_error": "In our tests on over 100 crystals, our DFT code's and VASP's mean charges of an element differed by 0.01 e in the median, and by about 0.3 e at most, in perchlorates, where our DFT code's match a calculation with all the electrons."}, "notes": ["Sites are numbered by element in the order of the structure's list, and are given only where an element's atoms differ by 0.05 e or more.", "A Bader charge is not an oxidation state: in a salt it's usually smaller, and in an alloy it also counts how the atoms share the space.", "Our own script averages the atoms' charges, and gives any maximum of the density on a bond between two like atoms of a non-metal or metalloid to those atoms.", "The remaining notes are on the crystal's structure and ground state.", "The gap in r²SCAN+rVV10 is typically 20 to 30% too narrow, by our tests."], "caution": "The crystal's structure or ground state is in some doubt; see the notes after the results.", "values": {"mean_charges_e": {"Zn": 1.33, "C": 0.7, "O": -1.26, "N": -0.47, "H": 0.08}, "charges_of_unlike_sites_e": {"C1": 1.07, "C2": 0.05, "C3": -0.01, "C4": 1.67, "N1": -0.86, "N2": -0.85, "N3": -0.1, "N4": -0.07, "H1": 0.08, "H2": 0.05, "H3": 0.1, "H4": 0.08}, "mean_basin_volumes_Å3": {"Zn": 10.9, "C": 6.9, "O": 15.5, "N": 13.4, "H": 5.9}}, "structure": {"cell": {"a": 6.6, "b": 10.367, "c": 8.742, "beta": 100.56}, "sites": [["Zn", "4e", 0.2321, 0.2462, 0.2786], ["C", "4e", 0.0238, 0.5153, 0.7754], ["C", "4e", 0.1745, 0.5742, 0.9024], ["C", "4e", 0.3583, 0.6276, 0.8385], ["C", "4e", 0.4756, 0.1804, 0.5371], ["O", "4e", 0.3114, 0.2259, 0.5716], ["O", "4e", 0.4945, 0.1747, 0.3959], ["N", "4e", 0.0287, 0.1048, 0.2223], ["N", "4e", 0.132, 0.0779, 0.812], ["N", "4e", 0.1283, 0.6145, 0.4015], ["N", "4e", 0.224, 0.506, 0.4217], ["H", "4e", 0.1022, 0.6527, 0.956], ["H", "4e", 0.2252, 0.5027, 0.9926], ["H", "4e", 0.3103, 0.7039, 0.7534], ["H", "4e", 0.428, 0.5527, 0.7762]], "relaxed_in": "r²SCAN+rVV10", "starting_structure": "a measured one from the Crystallography Open Database"}, "ground_state": {"method": "r²SCAN+rVV10", "program": "our DFT code", "energy_above_hull_meV_per_atom": 202, "magnetic_order": "none"}, "notes_on_the_results": {"notes": ["The remaining notes are on the crystal's structure and ground state.", "Its volume ends 5% smaller than in the measured structure from which it began."]}, "run_times": {"this_property": ["Our DFT code, r²SCAN+rVV10 single point with Bader charges (60 atoms, 72 k-points): 46 s on 16 vCPUs (AMD EPYC)."]}}